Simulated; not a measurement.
{"formula": "La2NiRh4Sn3", "space_group": "P-4m2", "property": "orbital make-up of the electronic states", "method": {"name": "r²SCAN, with Löwdin's projections of the states", "program": "our DFT code", "known_error": "In our tests on 61 crystals, our DFT code and VASP agreed within 0.05 eV on a centre and 1 point on a share nine times in ten, but another choice of orbitals often changes a share by 10 to 60% of itself, and typically moves a centre by 0.1 eV, or by 0.3 for an early metal's d and 0.7 for a metal's p."}, "notes": ["Our DFT code projects the states on free atoms' orbitals, made orthogonal by Löwdin's method, and our own script averages over energy, so counts and shares are approximate.", "A shell's centre is the mean energy of the middle 80% of its filled states, over all its element's atoms, and its marks are the means around their 10% and 90% points. Its count includes its share of the bonds, so a formally empty shell has one too.", "Energies are from the Fermi level, and states are counted down to −12 eV, or −17 for La 5d, Sn 5s and Sn 5p. A shell may have gaps between its marks, so its centre is a mean and needn't be a level. Weight in a distant band can pull a mark far out, and the centre too.", "Densities of states are of both spins, and are converged to about 5%, except beside narrow peaks and in dips. Those at the Fermi level are averaged over about 0.1 eV, so beside a steep edge they take in its tail.", "The rest of the states lies in shells that aren't named, such as most elements' outer s, or in no orbital, as between the atoms. Most metals' empty p shells aren't projected on, so their neighbours' counts and shares take in part of that weight.", "The d shell of La is wide enough to take in part of the neighbours' states, so its weight in the filled states and at the Fermi level can be too high.", "The f shell of La is empty in the free atom, so its count is mixed in from other states, and its weight in the filled states and at the Fermi level depends much on the projection.", "These states are calculated without spin–orbit coupling, which would split Sn 5p.", "The remaining notes are on the crystal's structure and ground state.", "r²SCAN can give a metal moments that are too large, or that the real one lacks, and can choose the wrong order."], "caution": "The crystal's structure or ground state is in some doubt; see the notes after the results.", "structure": {"cell": {"a": 4.363, "c": 10.894}, "sites": [["La", "2g", 0, 0.5, 0.2398], ["Ni", "1a", 0, 0, 0], ["Rh", "1c", 0.5, 0.5, 0.5], ["Rh", "1d", 0, 0, 0.5], ["Rh", "2g", 0, 0.5, 0.8709], ["Sn", "1b", 0.5, 0.5, 0], ["Sn", "2g", 0, 0.5, 0.6305]], "relaxed_in": "r²SCAN", "starting_structure": "a calculated one from the Alexandria database"}, "values": {"filled_shells": {"La 5d": {"electrons_per_atom": 2.0, "centre_eV": -2.41, "lower_mark_eV": -6.4, "upper_mark_eV": -0.4}, "La 4f": {"electrons_per_atom": 0.2, "centre_eV": -1.73, "lower_mark_eV": -4.1, "upper_mark_eV": -0.3}, "Ni 3d": {"electrons_per_atom": 8.8, "centre_eV": -1.5, "lower_mark_eV": -2.9, "upper_mark_eV": -0.4}, "Rh 4d": {"electrons_per_atom": 8.5, "centre_eV": -2.42, "lower_mark_eV": -3.9, "upper_mark_eV": -1.0}, "Sn 5s": {"electrons_per_atom": 1.3, "centre_eV": -8.0, "lower_mark_eV": -8.8, "upper_mark_eV": -4.2}, "Sn 5p": {"electrons_per_atom": 2.6, "centre_eV": -3.1, "lower_mark_eV": -4.6, "upper_mark_eV": -0.7}}, "states_at_the_fermi_level_per_eV_per_atom": 0.62, "mean_states_per_eV_per_atom_in_ranges_from_the_fermi_level": {"−1.5 to 0 eV": 1.02, "−0.3 to 0 eV": 0.63, "0 to 0.3 eV": 0.69, "0 to 1.5 eV": 0.65}, "shares_at_the_fermi_level_percent": {"Rh 4d": 30, "Ni 3d": 23, "La 5d": 19, "Sn 5p": 17, "La 4f": 2, "Sn 5s": 2, "the rest": 7}, "states_at_the_fermi_level_per_eV_per_atom_of_its_element": {"La 5d": 0.58, "La 4f": 0.076, "Ni 3d": 1.42, "Rh 4d": 0.46, "Sn 5s": 0.05, "Sn 5p": 0.35}}, "ground_state": {"method": "r²SCAN", "program": "our DFT code", "energy_above_hull_meV_per_atom": 77, "magnetic_order": "ferromagnetic", "kind_of_order_is_decided_in_this_method": false}, "notes_on_the_results": {"notes": ["Within 1.5 eV of the Fermi level the density of states, per eV and atom and averaged over about 0.1 eV, is highest (1.42) at the lower end of that range. Within 1.5 eV of the Fermi level it is lowest (0.46) at +1.45 eV.", "The remaining notes are on the crystal's structure and ground state.", "The magnetic order is undecided, since the lowest states are too close to rank with confidence."]}, "run_times": {"this_property": ["Our DFT code, r²SCAN single point with density of states (10 atoms, 256 k-points, 1,350-point k-mesh for the density of states, spin-polarised): 70 s on 16 vCPUs (AMD EPYC)."]}}